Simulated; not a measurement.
{"fragment": "C2H6", "formula": "C2H6", "face": "CoSi₂(110)", "about": "Part of a network of reactions for the thermal atomic layer deposition of CoSi2 on itself. The slab was cut from the crystal at rev-vdW-DF2's lattice (a = 5.349 Å), and is 7.6 Å thick, with its lowest 60% of atoms held and Co and Si outermost. In rev-vdW-DF2 its surface energy is 16% above that of the lowest face that was tried, (111), at chemical potentials midway between those of the film's equilibria with its two neighbouring solids. In rev-vdW-DF2's tests of this slab with Cl, CO and an adatom, a finer k-mesh than the energies' moved an energy of adsorption by up to 0.03 eV (1.8%), a wider cell (where the site was the same) by 0.02 eV (1.3%), and more held layers by 0.03 eV (1.8%), where the percentages are of those energies' mean size.", "method": "Plane-wave PAW DFT. rev-vdW-DF2 made the structures and vibrations, from starts that learned potentials proposed, and r²SCAN+rVV10, optB88-vdW and RPBE are single points on those structures. optB88-vdW is close kin to rev-vdW-DF2, so their agreement shows little, and RPBE has no dispersion, so it binds large fragments too weakly. A star marks what is adsorbed. Each fragment is alone in its cell on a clean face, where a film that grows is crowded and rough. Energies are electronic, with no zero-point energy unless they say so. The slab is Co30Si60, with its lowest 54 atoms held, in a cell of 1.21 nm² by 25 Å, with a dipole correction. Its k-mesh is 2×2 shifted for structures and 3×3 shifted for energies, which are extrapolated from a Gaussian smearing of 0.2 eV. Each energy had a search for lower electronic states. rev-vdW-DF2's also tested for a magnet, and the other methods have spin only where it found one. Free molecules and solids were relaxed in rev-vdW-DF2 too, in cells and meshes of their own, and each method has one cutoff for them and the slab. Atoms count as bonded within 1.22 times the sum of their covalent radii plus 0.1 Å, and hollows of different stacking aren't told apart. Wavenumbers are with the slab held still, so by the reduced mass the stretch of a bond to one of its atoms is too low, by up to about half where that atom is much the lighter.", "search": "The learned potential PET-MAD relaxed 40 starts, which were made by docking it at random sites. It then tried 16 changes to the lowest. Another learned potential relaxed 96 more starts. DFT relaxed 5 of the proposed structures.", "known_errors": ["Against 9 binding energies of H, O and small molecules on Ru, Rh and Ir, derived from measurements, the mean absolute error was 0.33 eV (29% of the mean size) in rev-vdW-DF2, 0.49 (43%) in r²SCAN+rVV10, 0.33 (29%) in optB88-vdW and 0.29 (25%) in RPBE. In rev-vdW-DF2, all of them were too strong. RPBE's error is mostly that of NH₃ and two alkanes, which it binds too weakly or not at all. In rev-vdW-DF2, 7 differences between them of over 0.2 eV (0.61 on average) were 25% off, and 100% had the right sign. So rev-vdW-DF2 missed our pass mark (0.2 eV and 25%, with differences under 50% off and 85% right in sign). Trends between faces are barely tested. No measured case had a halogen, a precursor or a large ligand, or was on Mo or a compound.", "A random 75 early fragments were searched again, about three times as hard and from another seed. In rev-vdW-DF2 that found a state over 0.1 eV lower (3% of a mean formation energy) in 6 of them, by at most 0.8 eV. The larger ones among them had had about 50 to 65 starts on PET-MAD, where later ones have 112."], "adsorption_energy_eV": {"reaction": "C2H6(g) → C2H6*", "rev-vdW-DF2": -0.26, "r²SCAN+rVV10": -0.31, "optB88-vdW": -0.31, "RPBE": 0.13, "range": "0.44 eV, 174% of their mean size (0.05 eV without RPBE)", "signs": "differ, but only by RPBE's"}, "formation_energy_eV": {"reaction": "2 CH4(g) → C2H6* + H2(g)", "rev-vdW-DF2": 0.46, "r²SCAN+rVV10": 0.5, "optB88-vdW": 0.4, "RPBE": 0.96, "range": "0.56 eV, 97% of their mean size (0.10 eV without RPBE)", "signs": "agree"}, "desorption": {"about": "Whole, by detailed balance with an ideal gas, assuming that every collision sticks with no barrier, on 15 sites a nm². It may react sooner. The adsorbate's atoms vibrate harmonically on a rigid slab, with imaginary modes and those under 50 cm⁻¹ raised to that, which understates the entropy of what is loosely bound.", "°C": [200, 300, 400], "rev-vdW-DF2_zero_point_change_on_adsorbing_eV": -0.0, "free_energy_of_adsorption_at_10_Pa_eV": {"rev-vdW-DF2": [0.71, 0.9, 1.09], "r²SCAN+rVV10": [0.66, 0.85, 1.04], "optB88-vdW": [0.65, 0.84, 1.03]}, "log10_rate_constant_per_s": {"rev-vdW-DF2": [11.7, 12.0, 12.2], "r²SCAN+rVV10": [11.2, 11.6, 11.9], "optB88-vdW": [11.1, 11.5, 11.8], "range": [0.6, 0.5, 0.4]}, "unbound_at_this_structure_or_too_weakly_bound_for_a_rate_in": ["RPBE"]}, "in_rev-vdW-DF2": {"bonded": "no bond to the slab", "bonds_to_the_slab_Å": "none, and the nearest contact is 2.13 Å", "own_bonds_Å": {"C1–H2": 1.12, "C1–H3": 1.1, "C1–H4": 1.1, "C1–C5": 1.52, "C5–H6": 1.1, "C5–H7": 1.1, "C5–H8": 1.1}, "bader_charge_e": -0.01, "bader_charges_e": {"C1": 0.03, "H2": -0.06, "H3": 0.0, "H4": -0.0, "C5": 0.04, "H6": -0.01, "H7": -0.01, "H8": -0.01}, "work_function_eV": {"clean": 5.09, "with_it": 4.87}, "largest_move_of_a_slab_atom_Å": 0.1, "wavenumbers_cm-1": "35 46 54 71 116 135 315 777 796 989 1151 1173 1331 1366 1386 1425 1445 1445 2727 2939 2962 2991 3005 3017", "structure_Å": "C1 0.00 0.00 3.23; H2 -0.18 -0.28 2.16; H3 -0.53 -0.75 3.83; H4 -0.49 0.97 3.38; C5 1.49 0.04 3.53; H6 2.00 0.79 2.91; H7 1.97 -0.93 3.34; H8 1.67 0.29 4.59"}, "run_times": ["a search for a fragment's poses with the learned potential PET-MAD (98 atoms): 416 s on 16 vCPUs (Intel Xeon).", "relaxations with a learned potential, and not DFT (98 atoms): 13 s on one shared H100.", "rev-vdW-DF2 relaxation of a slab, 6 runs (90 to 98 atoms): 25 to 707 s each on 16 vCPUs (AMD EPYC, Intel Xeon).", "rev-vdW-DF2 single point on a slab, with a search for lower electronic states, 3 runs (90 to 98 atoms): 59 to 470 s each on 16 vCPUs (AMD EPYC, Intel Xeon).", "r²SCAN+rVV10 single point on a slab, with a search for lower electronic states, 2 runs (90 to 98 atoms): 132 to 155 s each on 16 vCPUs (AMD EPYC).", "optB88-vdW single point on a slab, with a search for lower electronic states, 2 runs (90 to 98 atoms): 51 to 154 s each on 16 vCPUs (AMD EPYC, Intel Xeon).", "RPBE single point on a slab, with a search for lower electronic states, 2 runs (90 to 98 atoms): 38 to 59 s each on 16 vCPUs (AMD EPYC).", "rev-vdW-DF2 force constants of an adsorbate by finite differences in the DFT code, 2 runs (98 atoms): 627 to 634 s each on 16 vCPUs (Intel Xeon)."]}